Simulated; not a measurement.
{"film": "Ni2Al3", "face": "Ni₂Al₃(10-11)", "precursor": "Ni(tmeda)Cl2", "co_reactants": ["Al(CH3)3"], "abbreviations": {"tmeda": "tetramethylethylenediamine, C6H16N2"}, "about": "A calculated cycle of thermal atomic layer deposition (ALD), in growth on one face of the film itself, so it says nothing of nucleation on another material. Its values are calculated, and use a measurement only where they say so. The precursor and the process may never have been tried, and volatility wasn't calculated. * marks an adsorbed species, (g) a gas and (s) a solid. Formulas show which atoms are joined, and no multiple bonds.", "caveat": "In rev-vdW-DF2's tests of this slab with Cl, CO and an adatom, a finer k-mesh than the energies' moved an energy of adsorption by up to 0.01 eV (0.9%), a wider cell (where the site was the same) by 0.01 eV (0.9%), and more held layers by 0.04 eV (2.9%), where the percentages are of those energies' mean size.", "series": ["Thermal ALD on Ni₂Al₃(10-11) with Al(CH3)3, in which the metal's precursor changes", "Thermal ALD on Ni₂Al₃(10-11) from Ni(tmeda)Cl2, in which the co-reactant changes", "Thermal ALD from Ni(tmeda)Cl2 and Al(CH3)3, in which the film or its face changes"], "conditions": "Ni(tmeda)Cl2 at 10 Pa for 2 s, then Al(CH3)3 at 100 Pa for 10 s, each followed by 5 s in vacuum. Single Al(CH3)3 units are in equilibrium with larger molecules, which are taken to land as such units with no barrier.", "method": {"slab": "The slab was cut from the crystal at rev-vdW-DF2's lattice (a = 4.023, c = 4.895 Å), and is 8.5 Å thick, with its lowest 56% of atoms held and Al outermost. In rev-vdW-DF2 it had the lowest surface energy of 27 endings of 9 low-index faces that aren't polar, each in its smallest cell, at chemical potentials midway between those of the film's equilibria with its two neighbouring solids.", "dft": "Plane-wave PAW DFT in our DFT code. Each adsorbed fragment and each step was calculated alone on a slab about 11 to 14 Å wide. Learned potentials proposed poses and paths, and rev-vdW-DF2 gave the structures and the adsorbates' harmonic vibrations. r²SCAN+rVV10, optB88-vdW and RPBE are single points on those. optB88-vdW is close kin to rev-vdW-DF2, so their agreement shows little. RPBE has no dispersion, and can leave a molecule unbound on those structures, which acts as a false barrier to its landing, so its kinetics means little for bulky precursors.", "network": "The steps were listed by rule: the loss of each ligand, the scissions of small fragments, chosen transfers of H and of ligands, and the ways to volatile products. A step outside that list may be faster. A metal complex or silane that any of our cycles doses is taken only in the pose in which it lands, even where a step makes it on the face. Some have a form that is lower by 0.2 to about 2 eV, so such a step can be far too slow. A larger ligand breaks down only by the one or two routes that a rough search with the learned potential PET-MAD found easiest, and takes H in one order. That choice matters: for one Ru precursor, adding other cycles' carbon fragments cut the growth 7 to 600 times, and the precursor's own deposition thousands of times. The co-reactant by itself runs on all this cycle's steps, which depend on the precursor's ligands, so its own deposit, and whether growth counts as self-limited, can differ greatly between cycles on one face.", "rates": "Harmonic transition-state theory, on the adsorbates' own modes less a saddle's lowest, with those under 50 cm⁻¹ raised to that, and ideal gases with their full entropy. There's no tunnelling, and equivalent paths count once. Diffusion and a molecule's landing in its adsorbed state are assumed to have no barrier. An atom joins or leaves a solid, with no barrier, as a bare adatom. On a flat face a lone one usually lies well above the solid, so the last ligand may leave more easily at a real step or island. A metal atom can also do so with one of the face's O, as at a kink, and in a further run with one halogen. Either can give etching, which may or may not be real. Where DFT's layers of a compound film's own elements, or of Al or Zn, gather into islands, atoms also pass straight between those and the solids, which can speed etching as well as growth, though a step's values are a lone adatom's. Other atoms first have to leave theirs.", "simulation": "Our own mean-field rate equations, with 15 sites a nm² and nothing fitted to measurements, ran from the clean face for up to 100 cycles. Residues can go on building up for thousands, so even a growth that isn't marked as still changing may later fall, or stop. By-products never return, one with a metal, Si or B but no C or H leaves no faster than its vapour pressure in that functional allows (where it isn't also a reactant, and the calculated solids and 100 Pa of O2 can make it up; RPBE's is often many powers of ten above the others', and can give false etching), and the face keeps its structure. In a cycle, residues stay on top and block the face, and a solid that their chemical potentials favour is only noted. The precursor was also run by itself, on the steps that all its cycles on this face share, and once more with its metal's carbides, nitrides, oxides and phosphides free to grow and one atomic layer of the film within reach. Any carbon of its own can also become graphite, with no barrier, in a third such run, and in no other. In those three its own O, and its N except on a nitride, are crowded as its other fragments are. No other solid has a surface of its own, so the model can miss the growth of an oxide that ends a real window. The cycles ended sooner only where they repeated exactly, or were very slow to integrate. Any others are marked as still changing if their deposit varied by over 5% plus 0.005 atoms a nm² in the last 30, unless they swing. A swing's mean can depend on the time steps. The metal and each calculated compound of the film's two elements can grow, with no barrier to nucleation or to mixing, though a bare metal atom reaches a compound only through its pure solid, and one atomic layer of the earlier film can react in each cycle, or in the whole of a reactant's run by itself. Many windows rest on that depth. Bare foreign adatoms that are under 1e-20 a site name no solid, unless the face also holds islands of them, or bare carbon chains.", "crowding": "A fragment's binding weakens as in DFT's layers of it, or of one with the same two or more atoms other than H, and steeply beyond the densest, which a small cell can make too sharp for a large ligand. Any other, and NH3, is raised by the layer's spreading pressure times its van der Waals footprint, and if it's volatile by at most its binding. Any attraction in DFT's layers is left out, unless single atoms gather into islands. A gas with a calculated vapour pressure counts as volatile above 1e-4 Pa, a sharp switch that can itself start or stop the growth. Only this cycle's own layers lend their curves, so another cycle on this face may crowd the same fragment differently. A molecule that may lie on top of the layer takes almost no room, so one that evaporates slowly can pile up past a layer. A metal complex's saddle is raised as its reactants are, and any other by the mean of its two sides. There are no hydrogen bonds between unlike species, so NH3 and H2O are hindered too much. In 5678 of our rev-vdW-DF2 calculations of a fragment or a saddle in a layer of another, made after this rule was chosen, the mean rise was 0.52 eV, and 0.80 eV by this rule, whose mean error was 0.50 eV (77% of the rises' mean size). 40% of those layers were of O, CO, Cl or F, and 75% on pure metals. A full layer can jam, since a step's products need their whole size in it, which can give a false lack of growth. Growth can be very sensitive to those sizes: making one residue 7% smaller cut one cycle's a hundredfold, and giving fragments that differ only in H their own sizes, in place of one, moved some onsets by over 200 K, in several functionals alike. The model also assumes that H crowds only H, that bare metal atoms crowd only each other, that a co-reactant's own O, N, halogen, Si, B, Al or Zn species crowd only each other (but for O beside a halide or oxide precursor), and that all the rest crowd each other. In DFT's layers those groups do crowd each other. The assumption stands in for a real layer's defects and for reactions on top of it, so the groups' amounts can add up to more than a real face holds. One further run has a single group. Where a layer was calculated in two cells, and its lone fragment binds more strongly in the wider one than in the narrower, that gain is left out, as is any smaller repulsion."}, "checks_against_measurements": ["This model missed our pass mark against published processes (70% of each outcome right, and temperatures within 50 K, better than guessing their median and 75% in order). So did an earlier version, whose cases guided its changes. It ran at its own doses, on flat faces, and is fitted to no case, but wasn't built blind to any. Growth counted, self-limited or not, at any temperature that the paper tried, unless one foreign solid stayed favoured. The figures are rev-vdW-DF2's. Its new cases are too few for a pass. Of 6 processes that grew the metal, it grew it in 3, but all of those are just old cases with one more dose. In 6 that grew an oxide or a nitride, it grew no metal, but nothing else either. For 7 precursors, its temperatures of decomposition were a mean 219 K from the published ones (42% of the absolute temperature; +162 K with its sign), or 120 K (23%; +40 K) if their carbon can become graphite, against 85 K for guessing their median. Many of the published ones are only upper bounds, and one is disputed. On the old cases, which are no test of the changes, it grew the metal in 19 of the 24 that did (RPBE in 4, and rev-vdW-DF2 in 2 if every adsorbate crowds every other), and wrongly in 3 of the 11 that didn't. It was off by 78 K (16%; +58 K) in 18 lowest reported temperatures of growth, against 47 K for guessing, and by 267 K (50%; +255 K) in 8 of decomposition, or 126 K (24%; +37 K) with graphite, against 86 K. Temperatures outside 50 to 650 °C count as those ends, and without graphite 9 of the 15 precursors didn't decompose below 650 °C. Most of the processes that grew the metal burn the ligands of Ru, Rh or Ir, and none confirms the model's growth from a chloride, or of a silicide or an aluminide.", "The model also missed our pass mark on published processes for Co, Cu, Ni, Pt, W and four nitrides, with no silicide or aluminide among them. They were listed beforehand, but the model was then changed after runs on closely related cycles, and a few weren't calculated. In rev-vdW-DF2 it grew the metal in 13 of 15 that did (7 if every adsorbate crowds every other, and 4 in RPBE), though two of those were only a Cu precursor's own decomposition. The count stayed at 13 until more of nitrogen's steps were added, which made it 14, but that came after these results had been seen, so the gain is no test. It grew the metal in just 2 of 12 more that had been set aside as poorer tests. It grew a conducting nitride in 2 of 10 that did, and only from 450 °C. Of 28 that gave an oxide, another nitride or nothing, it wrongly grew the conductor in 11 (4 with that crowding), and nothing in 14. With O₂ or O₃ as the only co-reactant, all 12 processes of Co, Cu, Ni and W really gave oxides, but it gave the metal in 7. It was off by a mean 122 K (23% of the absolute temperature; +89 K with its sign) in 11 lowest reported temperatures of growth, most of all on the nitrides, against 79 K for guessing their median. In 11 temperatures of decomposition, many only bounds and none on Cu or Ni, it was off by 264 K (51%; +264 K), or 135 K (26%; +84 K) with graphite, against 66 K. Those figures count as 650 °C the 2 that didn't grow below that, and the 7 that didn't decompose (1 with graphite).", "Against the tabulated enthalpies of 26 whole reactions of 12 precursors (halides, carbonyls and RuO₄), for each molecule of precursor, the mean absolute error was 1.57 eV (47% of the mean size) in rev-vdW-DF2, 1.59 (47%) in r²SCAN+rVV10, 1.94 (57%) in optB88-vdW and 1.76 (52%) in RPBE. Every one was too far uphill in every method, so the methods' spread doesn't show this error. VASP repeated three of them in all but RPBE, and was a further 0.05 to 0.36 eV uphill (2% to 13% of the error). In rev-vdW-DF2, 93 differences between them of over 0.3 eV (5.1 on average) were 15% off, and 95% had the right sign. So rev-vdW-DF2 missed our pass mark (0.5 eV and 15%). For 3 that burn two precursors' ligands, the mean absolute error was 5.53 eV (8.9% of the mean size) in rev-vdW-DF2, 4.46 (7.1%) in r²SCAN+rVV10, 5.67 (9.1%) in optB88-vdW and 4.88 (7.8%) in RPBE. So rev-vdW-DF2 missed our pass mark (the same).", "Against 15 barriers of small molecules on Ru, Rh, Ir and NiAl, derived from measurements (three are those of functionals that match molecular beams, one of them RPBE), the mean absolute error was 0.41 eV (46% of the mean size) in rev-vdW-DF2, 0.50 (55%) in r²SCAN+rVV10, 0.35 (39%) in optB88-vdW and 0.16 (18%) in RPBE. On average rev-vdW-DF2 put the 7 from the gas 0.56 eV (77%) too low, the 5 splittings on the surface 0.29 eV (31%) too low and the 3 recombinations 0.28 eV (22%) too high. In rev-vdW-DF2, 29 differences between them of over 0.2 eV (0.87 on average) were 58% off, and 86% had the right sign. So rev-vdW-DF2 missed our pass mark (0.2 eV and 25%, with differences under 50% off and 85% right in sign). RPBE met it. Trends between faces are barely tested. No measured case had a halogen, a precursor or a large ligand, or was on Mo or a silicide.", "Against 9 binding energies of H, O and small molecules on Ru, Rh and Ir, derived from measurements, the mean absolute error was 0.33 eV (29% of the mean size) in rev-vdW-DF2, 0.49 (43%) in r²SCAN+rVV10, 0.33 (29%) in optB88-vdW and 0.29 (25%) in RPBE. In rev-vdW-DF2, all of them were too strong. RPBE's error is mostly that of NH₃ and two alkanes, which it binds too weakly or not at all. In rev-vdW-DF2, 7 differences between them of over 0.2 eV (0.61 on average) were 25% off, and 100% had the right sign. So rev-vdW-DF2 missed our pass mark (0.2 eV and 25%, with differences under 50% off and 85% right in sign). Trends between faces are barely tested. No measured case had a halogen, a precursor or a large ligand, or was on Mo or a compound."], "this_network": {"fragments": 86, "steps": {"with a saddle": 123, "with no saddle on their lowest proposed path": 2, "with an estimated top": 5, "dropped, since a fragment of theirs falls apart by itself": 1}, "layers": 17}, "how_steps_are_given": "Each functional's list is the reaction energy and the barrier (electronic, in eV), and log10 of the rate constant per second at 200, 300 and 400 °C. All are for the bare face, and count from reactants that lie apart, so crowding changes them. A rate is the constant times each reactant's coverage, and a landing's is for one site at its dose's pressure. The bonds and the prefactor are rev-vdW-DF2's, and the prefactor goes with the electronic barrier at 300 °C. The lists of fastest steps rank only scissions, chosen transfers and desorption, and not additions or most other reverse steps, which may be faster.", "cycle": {"simulation": "rev-vdW-DF2's at 400 °C", "outcome": "the cycles deposit an excess of the co-reactant's metal, with solid C favoured; the co-reactant by itself, from the clean face, goes on depositing its own metal", "route": "A closed route for one unit of film, which doesn't run at any useful rate. It's pieced together from the commonest steps in any of that simulation's cycles, with a preference for taking up a co-reactant and for ordinary by-products.", "net": {"reaction": "2 Ni(tmeda)Cl2(g) + 13/3 Al(CH3)3(g) → Ni2Al3(s) + 4/3 AlCl3(g) + 2 tmeda(g) + 13/4 C2H4(g) + 13/2 CH4(g)", "electronic energy, and free energy at 200, 300 and 400 °C with each gas at 1 bar, in eV": {"rev-vdW-DF2": [-6.89, -10.34, -11.02, -11.68], "r²SCAN+rVV10": [-5.43, -8.88, -9.56, -10.22], "optB88-vdW": [-6.31, -9.77, -10.45, -11.1], "RPBE": [-7.43, -10.89, -11.57, -12.22]}, "agreement": "The functionals agree on the sign at 300 °C, where they differ by up to 2.01 eV, or 19% of its mean size.", "by_other_methods": {"about": "Enthalpy at 298 K, partly from measurement. The gases and the solid's free atoms are in each method, in Gaussians, with rev-vdW-DF2's vibrations. The atoms condense by their elements' measured enthalpies of sublimation (CRC Handbook, 2000), and a compound forms from its elements in rev-vdW-DF2. It has no spin–orbit coupling, whose lowering of a heavy atom would put deposition further downhill. No rate or simulation uses it. Against the tabulated enthalpies of 12 reductions of gaseous halides and oxides by H₂, the mean absolute error was 0.46 eV (20% of the mean size) in ωB97M-V, 0.55 (23%) in ωB97M(2) and 0.35 (15%) in CCSD(T). So ωB97M-V missed our pass mark (0.5 eV and 15%). On the 26 reactions by which the slabs' methods were checked, the mean absolute error was 0.72 eV (21% of the mean size) in ωB97M-V, 0.85 (25%) in ωB97M(2) and 0.32 (9.4%) in CCSD(T). On the 3 that burn ligands, the mean absolute error was 1.68 eV (2.7% of the mean size) in ωB97M-V, 1.68 (2.7%) in ωB97M(2) and 0.32 (2.1%) in CCSD(T) (on the 1 that gave a value). No scored case had Rh or Ir. The double hybrid ωB97M(2) can break down on Ni and Co complexes: it gives 4.0 eV for Ni(CO)4 → Ni + 4 CO, over twice CCSD(T)'s 1.9. No scored case had Co.", "enthalpy_at_25_°C_eV": {"CCSD(T)": -5.1, "ωB97M-V": -5.09, "ωB97M(2)": -4.73}}}, "doses": [{"dose": "Ni(tmeda)Cl2", "sum": "4/3 Al(s) + 2 Ni(tmeda)Cl2(g) + 3 Al* → Ni2Al3(s) + 4/3 AlCl3(g) + 2 tmeda(g)", "steps": [{"step": "Ni(tmeda)Cl2(g) → Ni(tmeda)Cl2*", "times": "2", "rev-vdW-DF2": [-4.91, 0.0, 3.7, 3.7, 3.6], "r²SCAN+rVV10": [-4.47, 0.0, 3.7, 3.7, 3.6], "optB88-vdW": [-5.03, 0.0, 3.7, 3.7, 3.6], "RPBE": [-3.09, 0.0, 3.7, 3.7, 3.6]}, {"step": "Ni(tmeda)Cl2* → NiCl2* + tmeda*", "times": "2", "note": "Its lowest proposed path only rose, with no saddle, so the barrier is a lower bound for that path.", "rev-vdW-DF2": [-0.17, 0.37, 9.1, 9.8, 10.2], "r²SCAN+rVV10": [-0.17, 0.41, 8.7, 9.4, 10.0], "optB88-vdW": [-0.13, 0.36, 9.2, 9.8, 10.3], "RPBE": [-0.37, 0.24, 10.5, 10.9, 11.2], "log10_prefactor": 13.0}, {"step": "tmeda* → tmeda(g)", "times": "2", "rev-vdW-DF2": [1.65, 1.65, 2.7, 5.6, 7.5], "r²SCAN+rVV10": [1.76, 1.76, 1.6, 4.6, 6.7], "optB88-vdW": [1.72, 1.72, 2.0, 5.0, 7.1], "RPBE": [0.18, 0.18, 13.0, 13.1, 13.1], "log10_prefactor": 20.1}, {"step": "NiCl2* → NiCl* + Cl*", "times": "2", "rev-vdW-DF2": [-0.26, 0.12, 11.2, 11.5, 11.6], "r²SCAN+rVV10": [-0.16, 0.2, 10.4, 10.8, 11.0], "optB88-vdW": [-0.26, 0.1, 11.4, 11.6, 11.7], "RPBE": [-0.29, 0.12, 11.3, 11.5, 11.6], "bonds_at_the_saddle": "Ni–Cl 2.96 Å", "log10_prefactor": 12.5}, {"step": "NiCl* → Ni* + Cl*", "times": "2", "rev-vdW-DF2": [0.13, 0.33, 9.1, 9.7, 10.1], "r²SCAN+rVV10": [0.29, 0.45, 7.8, 8.6, 9.2], "optB88-vdW": [0.11, 0.31, 9.3, 9.8, 10.3], "RPBE": [0.12, 0.35, 8.9, 9.5, 10.0], "bonds_at_the_saddle": "Ni–Cl 3.02 Å", "log10_prefactor": 12.6}, {"step": "Al(s) → Al*", "times": "4/3", "reaction_energy_eV": {"rev-vdW-DF2": -0.08, "r²SCAN+rVV10": 0.0, "optB88-vdW": -0.17, "RPBE": -0.1}}, {"step": "Al* + Cl* → AlCl*", "times": "4/3", "rev-vdW-DF2": [0.33, 0.74, 5.0, 6.4, 7.4], "r²SCAN+rVV10": [0.34, 3.7, 5.3, 6.4], "optB88-vdW": [0.32, 0.72, 5.3, 6.6, 7.5], "RPBE": [0.12, 0.81, 4.3, 5.8, 6.8], "bonds_at_the_saddle": "Al–Cl 3.09 Å", "log10_prefactor": 12.9}, {"step": "AlCl* + Cl* → AlCl2*", "times": "4/3", "rev-vdW-DF2": [0.5, 0.68, 5.2, 6.4, 7.3], "r²SCAN+rVV10": [0.6, 0.69, 5.0, 6.3, 7.2], "optB88-vdW": [0.46, 0.66, 5.3, 6.6, 7.4], "RPBE": [0.63, 0.83, 3.5, 5.1, 6.2], "bonds_at_the_saddle": "Al–Cl 2.92 Å", "log10_prefactor": 12.4}, {"step": "AlCl2* + Cl* → AlCl3*", "times": "4/3", "rev-vdW-DF2": [-0.09, 0.39, 8.5, 9.3, 9.8], "r²SCAN+rVV10": [-0.19, 0.34, 9.1, 9.7, 10.1], "optB88-vdW": [-0.11, 0.39, 8.5, 9.2, 9.7], "RPBE": [0.02, 0.47, 7.6, 8.5, 9.1], "bonds_at_the_saddle": "Al–Cl 3.31 Å", "log10_prefactor": 12.6}, {"step": "AlCl3* → AlCl3(g)", "times": "4/3", "rev-vdW-DF2": [2.56, 2.56, -10.1, -5.6, -2.4], "r²SCAN+rVV10": [2.66, 2.66, -11.2, -6.4, -3.1], "optB88-vdW": [2.65, 2.65, -11.0, -6.3, -3.0], "RPBE": [1.81, 1.81, -2.1, 1.0, 3.2], "log10_prefactor": 17.0}, {"step": "Ni* → Ni(s)", "times": "2", "reaction_energy_eV": {"rev-vdW-DF2": 0.06, "r²SCAN+rVV10": -0.2, "optB88-vdW": 0.13, "RPBE": 0.2}}, {"step": "2/3 Ni(s) + Al* → 1/3 Ni2Al3(s)", "times": "3", "reaction_energy_eV": {"rev-vdW-DF2": -0.96, "r²SCAN+rVV10": -1.05, "optB88-vdW": -0.91, "RPBE": -0.89}}]}, {"dose": "Al(CH3)3", "sum": "13/3 Al(CH3)3(g) → 4/3 Al(s) + 3 Al* + 13/4 C2H4(g) + 13/2 CH4(g)", "steps": [{"step": "Al(CH3)3(g) → Al(CH3)3*", "times": "13/3", "rev-vdW-DF2": [-1.17, 0.0, 5.0, 4.9, 4.9], "r²SCAN+rVV10": [-1.32, 0.0, 5.0, 4.9, 4.9], "optB88-vdW": [-1.18, 0.0, 5.0, 4.9, 4.9], "RPBE": [-0.38, 0.0, 3.7, 3.2, 2.9]}, {"step": "Al(CH3)3* → Al(CH3)2* + CH3*", "times": "13/3", "rev-vdW-DF2": [-0.58, 0.0, 12.8, 12.7, 12.7], "r²SCAN+rVV10": [-0.64, 0.02, 12.5, 12.5, 12.5], "optB88-vdW": [-0.58, 0.0, 12.8, 12.8, 12.8], "RPBE": [-0.65, 0.0, 12.9, 12.8, 12.8], "bonds_at_the_saddle": "Al–C 2.43 Å", "log10_prefactor": 12.7}, {"step": "Al(CH3)2* → Al(CH3)* + CH3*", "times": "13/3", "rev-vdW-DF2": [-0.64, 0.01, 12.8, 12.8, 12.8], "r²SCAN+rVV10": [-0.61, 0.06, 12.3, 12.4, 12.5], "optB88-vdW": [-0.7, 0.0, 12.9, 12.9, 12.9], "RPBE": [-0.75, 0.0, 12.8, 12.8, 12.9], "bonds_at_the_saddle": "Al–C 2.41 Å", "log10_prefactor": 12.9}, {"step": "Al(CH3)* → Al* + CH3*", "times": "13/3", "rev-vdW-DF2": [-0.22, 0.72, 4.6, 5.9, 6.8], "r²SCAN+rVV10": [-0.18, 0.81, 3.6, 5.1, 6.1], "optB88-vdW": [-0.22, 0.76, 4.2, 5.5, 6.5], "RPBE": [-0.11, 0.93, 2.4, 4.0, 5.2], "bonds_at_the_saddle": "Al–C 2.46 Å", "log10_prefactor": 12.2}, {"step": "CH3* → CH2* + H*", "times": "13/2", "rev-vdW-DF2": [-0.02, 1.44, -1.7, 0.7, 2.4], "r²SCAN+rVV10": [0.0, 1.56, -2.9, -0.3, 1.5], "optB88-vdW": [-0.07, 1.49, -2.2, 0.3, 2.1], "RPBE": [0.02, 1.5, -2.4, 0.2, 1.9], "bonds_at_the_saddle": "C–H 1.63 Å", "log10_prefactor": 13.4}, {"step": "2 CH2* → C2H4*", "times": "13/4", "rev-vdW-DF2": [0.23, 1.93, -7.4, -3.8, -1.2], "r²SCAN+rVV10": [0.25, 2.03, -8.4, -4.6, -2.0], "optB88-vdW": [0.29, 1.98, -7.8, -4.1, -1.6], "RPBE": [0.29, 2.02, -8.2, -4.5, -1.8], "bonds_at_the_saddle": "C–C 2.36 Å", "log10_prefactor": 13.2}, {"step": "C2H4* → C2H4(g)", "times": "13/4", "rev-vdW-DF2": [1.66, 1.66, -0.6, 2.4, 4.4], "r²SCAN+rVV10": [1.77, 1.77, -1.8, 1.4, 3.6], "optB88-vdW": [1.71, 1.71, -1.1, 2.0, 4.1], "RPBE": [1.17, 1.17, 4.6, 6.7, 8.1], "log10_prefactor": 16.9}, {"step": "CH3* + H* → CH4*", "times": "13/2", "rev-vdW-DF2": [0.47, 1.55, -3.9, -1.0, 1.0], "r²SCAN+rVV10": [0.53, 1.68, -5.2, -2.1, 0.0], "optB88-vdW": [0.53, 1.66, -5.0, -2.0, 0.2], "RPBE": [0.3, 1.55, -3.9, -1.0, 1.0], "bonds_at_the_saddle": "C–H 1.45 Å", "log10_prefactor": 12.6}, {"step": "CH4* → CH4(g)", "times": "13/2", "rev-vdW-DF2": [0.13, 0.13, 11.2, 11.2, 11.2], "r²SCAN+rVV10": [0.14, 0.14, 11.1, 11.2, 11.2], "optB88-vdW": [0.16, 0.16, 10.8, 11.0, 11.0], "RPBE": [-0.05, 0.0, 13.0, 12.8, 12.6], "log10_prefactor": 12.4}, {"step": "Al* → Al(s)", "times": "4/3", "reaction_energy_eV": {"rev-vdW-DF2": 0.08, "r²SCAN+rVV10": 0.0, "optB88-vdW": 0.17, "RPBE": 0.1}}]}]}, "competing_reactions": {"fastest_steps_of_each_reactant_and_ligand": {"Ni(tmeda)Cl2*": [{"step": "Ni(tmeda)Cl2* → Ni(tmeda)Cl* + Cl*", "rev-vdW-DF2": [-0.62, 0.01, 12.2, 12.2, 12.3], "r²SCAN+rVV10": [-0.63, 0.04, 11.9, 12.0, 12.1], "optB88-vdW": [-0.6, 0.01, 12.2, 12.3, 12.3], "RPBE": [-0.83, 0.0, 12.4, 12.4, 12.4], "bonds_at_the_saddle": "Ni–Cl 2.79 Å", "log10_prefactor": 12.3}, {"step": "Ni(tmeda)Cl2* → NiCl2* + tmeda*", "values": "as above"}, {"step": "Ni(tmeda)Cl2* + Al* → Ni(tmeda)Cl* + AlCl*", "rev-vdW-DF2": [-0.28, 0.53, 7.2, 8.2, 8.9], "r²SCAN+rVV10": [-0.29, 0.73, 5.0, 6.4, 7.4], "optB88-vdW": [-0.27, 0.52, 7.3, 8.3, 8.9], "RPBE": [-0.71, 0.53, 7.3, 8.2, 8.9], "bonds_at_the_saddle": "Ni–Cl 3.84 Å, Cl–Al 3.00 Å", "log10_prefactor": 12.8}, {"step": "Ni(tmeda)Cl2* → Ni(tmeda)Cl2(g)", "rev-vdW-DF2": [4.91, 4.91, -34.3, -25.3, -19.0], "r²SCAN+rVV10": [4.47, 4.47, -29.5, -21.4, -15.6], "optB88-vdW": [5.03, 5.03, -35.5, -26.3, -19.9], "RPBE": [3.09, 3.09, -14.9, -9.3, -5.4], "log10_prefactor": 17.9}], "Al(CH3)3*": [{"step": "Al(CH3)3* → Al(CH3)2* + CH3*", "values": "as above"}, {"step": "Al(CH3)3* → Al(CH3)3(g)", "rev-vdW-DF2": [1.17, 1.17, 5.8, 7.8, 9.2], "r²SCAN+rVV10": [1.32, 1.32, 4.2, 6.5, 8.1], "optB88-vdW": [1.18, 1.18, 5.7, 7.8, 9.2], "RPBE": [0.38, 0.38, 13.0, 13.1, 13.1], "log10_prefactor": 18.1}, {"step": "Ni(tmeda)Cl2* + Al(CH3)3* → Ni(tmeda)Cl* + Al(CH3)3Cl*", "note": "Its top isn't a converged saddle, but is held where a learned potential's was.", "rev-vdW-DF2": [-0.29, 4.8, 6.4, 7.5], "r²SCAN+rVV10": [-0.29, 1.0, 3.4, 5.2, 6.5], "optB88-vdW": [-0.34, 0.81, 5.5, 6.9, 8.0], "RPBE": [-0.63, 0.56, 8.1, 9.1, 9.8], "log10_prefactor": 14.0}], "tmeda*": [{"step": "tmeda* → CH3N(CH3)CH2CH2* + N(CH3)2*", "rev-vdW-DF2": [-1.93, 1.12, 3.8, 5.6, 6.9], "r²SCAN+rVV10": [-2.07, 1.07, 4.3, 6.0, 7.3], "optB88-vdW": [-2.02, 1.04, 4.6, 6.3, 7.5], "RPBE": [-2.12, 1.1, 4.0, 5.7, 7.0], "bonds_at_the_saddle": "C–N 2.28 Å", "log10_prefactor": 15.4}, {"step": "tmeda* → tmeda(g)", "values": "as above"}, {"step": "tmeda* → CH3N(CH2)CH2CH2N(CH3)CH3* + H*", "rev-vdW-DF2": [-0.51, 1.29, 1.3, 3.3, 4.8], "r²SCAN+rVV10": [-0.56, 1.37, 0.4, 2.6, 4.1], "optB88-vdW": [-0.59, 1.31, 0.9, 3.0, 4.5], "RPBE": [-0.44, 1.4, 0.1, 2.3, 3.9], "bonds_at_the_saddle": "C–H 1.52 Å", "log10_prefactor": 14.6}], "CH3*": [{"step": "CH3* → CH2* + H*", "values": "as above"}, {"step": "CH3* → CH3(g)", "rev-vdW-DF2": [2.63, 2.63, -11.2, -6.5, -3.3], "r²SCAN+rVV10": [2.53, 2.53, -10.2, -5.7, -2.6], "optB88-vdW": [2.64, 2.64, -11.3, -6.7, -3.4], "RPBE": [2.27, 2.27, -7.3, -3.3, -0.6], "log10_prefactor": 16.6}]}, "the_precursor_alone": {"about": "One dose and purge of the precursor on the clean face at 400 °C, in rev-vdW-DF2's simulation.", "gases_given_off_less_taken_up_per_nm2": {"Ni(tmeda)Cl2(g)": -15, "tmeda(g)": 15, "AlCl3(g)": 5.8, "H2(g)": 0.097, "CH3NCH2(g)": 0.094, "C2H4(g)": 0.036, "CH3N(CH3)CHCH2(g)": 0.018}, "left_on_each_nm2": {"Ni*": 12, "NiCl2*": 3.5, "AlCl3*": 1.7, "Cl*": 0.065}, "one_of_its_routes": "Ni(tmeda)Cl2(g) → NiCl2* + tmeda(g)", "steps": [{"step": "Ni(tmeda)Cl2(g) → Ni(tmeda)Cl2*", "values": "as above"}, {"step": "Ni(tmeda)Cl2* → NiCl2* + tmeda*", "values": "as above"}, {"step": "tmeda* → tmeda(g)", "values": "as above"}]}, "by_thermodynamics": {"about": "Each reactant's most favourable overall reaction by itself or with the film, whatever its rate, among the calculated solids and this network's gases, by rev-vdW-DF2's free energy at 300 °C.", "Ni(tmeda)Cl2": {"reaction": "11/3 Ni2Al3(s) + Ni(tmeda)Cl2(g) → 2/3 AlCl3(s) + 25/3 NiAl(s) + 2 AlN(s) + 2 C(s) + 4 CH4(g)", "electronic energy, and free energy at 200, 300 and 400 °C with each gas at 1 bar, in eV": {"rev-vdW-DF2": [-10.01, -12.4, -12.81, -13.21], "r²SCAN+rVV10": [-10.1, -12.49, -12.9, -13.3], "optB88-vdW": [-10.26, -12.66, -13.06, -13.47], "RPBE": [-9.16, -11.55, -11.96, -12.36]}, "agreement": "The functionals agree on the sign at 300 °C, where they differ by up to 1.10 eV, or 9% of its mean size."}, "Al(CH3)3": {"reaction": "Al(CH3)3(g) → 1/4 Al4C3(s) + 9/4 CH4(g)", "electronic energy, and free energy at 200, 300 and 400 °C with each gas at 1 bar, in eV": {"rev-vdW-DF2": [-1.58, -1.92, -1.98, -2.05], "r²SCAN+rVV10": [-1.71, -2.04, -2.11, -2.17], "optB88-vdW": [-1.54, -1.87, -1.94, -2.01], "RPBE": [-1.28, -1.62, -1.69, -1.75]}, "agreement": "The functionals agree on the sign at 300 °C, where they differ by up to 0.42 eV, or 22% of its mean size."}}, "decomposition_in_the_gas": {"method": "Single points in Gaussian bases in our DFT code, on PBE0-D3(BJ) structures, for the single steps that a search with the learned potential OrbMol-v2 found likeliest. Saddles have transition-state theory's rates, and bonds that break without one a ceiling, from rejoining at every collision. The rates are for 10 Pa of the vapour in 100 Pa of N2, and are forward ones alone, so less is lost where the products rejoin. Surfaces, chains and routes of several steps aren't counted, and can be far faster. Against 5 measured rates of silanes' and aluminium alkyls' eliminations at high pressure, the rates were off by a mean factor of 18.1 in ωB97M-V, 19.8 in PBE0-D3(BJ) and 86.0 in r²SCAN-D4. As free-energy barriers, in ωB97M-V, 8 differences between them of over 0.2 eV (0.68 on average) were 29% off, and 100% had the right sign. So ωB97M-V missed our pass mark (tenfold, with differences under 50% off and 85% right in sign). No transition metal's rate was checked, nor the slowing at low pressure. These rates aren't in the simulation.", "Ni(tmeda)Cl2": {"fastest_at_400_°C": "Ni(tmeda)Cl2 → NiCl2 + tmeda", "doubts": ["Some of these results are doubtful; see the notes after them."], "log10 of a ceiling on the calculated channels' forward rate per second at 200, 300 and 400 °C": {"ωB97M-V": [-6.5, -2.2, 0.9], "PBE0-D3(BJ)": [-5.7, -1.5, 1.4], "r²SCAN-D4": [-5.7, -1.4, 1.5], "ωB97M(2)": [-7.6, -3.0, 0.1], "CCSD(T)": [-9.4, -4.5, -1.1]}, "notes_on_the_results": {"doubts": ["ωB97M-V's energy of Ni(tmeda)Cl2 → NiCl2 + tmeda is 26 kJ/mol below CCSD(T)'s 269 (both electronic), so the main value is unsure."]}}, "Al(CH3)3": {"fastest_at_400_°C": "Al(CH3)3 → Al(CH3)2 + CH3", "log10 of a ceiling on the calculated channels' forward rate per second at 200, 300 and 400 °C": {"ωB97M-V": [-21.6, -14.8, -9.9], "PBE0-D3(BJ)": [-18.9, -12.6, -8.1], "r²SCAN-D4": [-17.6, -11.4, -7.1], "ωB97M(2)": [-21.1, -14.3, -9.6], "CCSD(T)": [-20.3, -13.7, -9.0]}}}}, "simulated_growth": {"about": "Simulated every 25 °C. Growth is the metal's atoms a nm² in the last cycle, and counts from 0.15. It's unlimited, as in chemical vapour deposition, if it's over 30 or if a dose of the precursor by itself still deposits over a quarter as much after 200 to 1,900 s of it, on the shared steps, which lack any traps or routes that this cycle's add. That deposit may then still be changing, by tenfold or more. What one reactant deposits otherwise is named at about that share, and etching is a net loss of the metal. Such rates assume an endless supply of gas. Self-limited growth needn't be saturated, since the cycle may clear the residues that stop a reactant by itself. A window is where growth is self-limited, the metal's share of the deposit is within 9 at.% of the film's, the precursor doesn't go on depositing with its residues, and no foreign solid is named. One is named only if it's favoured at the end of every dose (in unlimited growth, of the precursor's), among the elements and the incomplete set of compounds, nearly all binary, that were calculated. The face also has to hold over one atom a nm² of each of its foreign elements, even if only in whole ligands, so a solid may be favoured within a window too. Of several, the one that gains most for each of its atoms is named, though another may be more stable. All four functionals put every checked deposition from a halide, a carbonyl or RuO4 too far uphill, by about half of its enthalpy's mean size, so a lack of growth, or etching, may be false even where they agree.", "doubt": "As the precursor lands, a ligand already lets go of much of its hold on the metal, so its binding includes that, and its first barriers aren't those of the whole molecule. Whether a search finds such a form is partly chance, and can make similar precursors' binding differ by over 2 eV. The precursor's carbon has no sink in the model's main runs, so any that stays shuts the face, and limits the growth by assumption. A lack of deposition by the precursor alone, or a window's upper end, is therefore no sign that it's stable. In the other limit, if its carbon can also become graphite with no barrier, which may be too easy, the precursor alone still stops up to 650 °C in rev-vdW-DF2. Other residues, or fragments that don't reach bare C, can still shut the face, so that is no sign of stability either. Each functional takes free Ni(tmeda)Cl2 at its own lowest spin, with 0 unpaired electrons in rev-vdW-DF2, but 2 in r²SCAN+rVV10 and 2 in RPBE. On the face they all began from rev-vdW-DF2's spin, so one that favours another may bind it too weakly, by up to several tenths of an eV. In rev-vdW-DF2 at 250 °C a dose converts or removes nearly all of the main solid in the one layer within reach, so with a deeper reach it might go on. Near or below the simulated amounts of C*, DFT's layers rebuild the face or react, so their saturation is unsure, and a real face may go on reacting.", "rev-vdW-DF2": {"outcomes": {"50 to 225 °C": "no growth of Ni2Al3, with solid C favoured", "250 °C": "no growth of Ni2Al3, with solid C favoured; a dose converts or removes nearly all of the main solid within reach, so the amounts may depend on that assumed depth", "275 to 325 °C": "no growth of Ni2Al3, with solid C favoured", "350 °C": "no growth of Ni2Al3, with solid C favoured; the co-reactant by itself, from the clean face, goes on depositing its own metal", "375 to 425 °C": "the cycles deposit an excess of the co-reactant's metal, with solid C favoured; the co-reactant by itself, from the clean face, goes on depositing its own metal", "450 °C": "growth, off the film's composition, with solid C favoured; the co-reactant by itself, from the clean face, goes on depositing its own metal", "475 to 550 °C": "the cycles deposit an excess of the co-reactant's metal, off the film's composition, with solid C favoured; the co-reactant by itself, from the clean face, goes on depositing its own metal", "575 to 650 °C": "the cycles deposit an excess of the co-reactant's metal, off the film's composition, with solid C favoured; a dose converts or removes nearly all of the main solid within reach, so the amounts may depend on that assumed depth; the co-reactant by itself, from the clean face, goes on depositing its own metal"}, "°C": [100, 150, 200, 250, 300, 350, 400], "Ni in a cycle": [0.0071, 0, 0.029, 0, 0, 0, 0.02], "Al in a cycle": [0, 0, 0.042, 0.0077, 0.016, 0.37, 3.6], "Ni from the precursor alone, with no sink for its carbon": [0, 0, -0.012, 0, 0, 0.0052, 0], "Ni from the precursor alone, if its residues can form solids, and its carbon graphite, with no barrier": [0, 0, -0.012, 0, 0, 0.0056, 0], "atoms from Al(CH3)3 alone, in one dose after a long exposure of the clean face": [0, 0, 0, 0, 0.028, 0.37, 3.6], "still_changing_in_the_last_cycle": "200 to 250 and 325 °C", "earlier_cycles_that_did_grow_where_the_last_doesn't,_if_ten_or_more": {"250 °C": 19}, "C left in broken ligands by its first dose": [0.019, 0.092, 0.018, 0.035, 0.031, 0.019, 0.02], "at_350_°C_where_the_cycles_give_no_growth": {"left_on_each_nm2": {"Al*": 12, "C*": 9.9, "Al(CH3)*": 5.9}, "most_limiting_step": "CH* + C* → CHC*, in the dose and purge of Al(CH3)3. Its barrier on the bare face is 2.90 eV. Made ten times faster both ways, it raises the growth a few cycles later from 0.0019 to 0.012, the most of 27 tried that pile up no residue. Over the last 20 of 200 more cycles the mean growth is 0.019 with that haste, and 0.0019 without."}}, "r²SCAN+rVV10": {"outcomes": {"50 to 75 °C": "no growth of Ni2Al3", "100 to 250 °C": "no growth of Ni2Al3, with solid C favoured", "275 to 300 °C": "no growth of Ni2Al3, with solid C favoured; the co-reactant by itself, from the clean face, goes on depositing its own metal", "325 to 525 °C": "the cycles deposit an excess of the co-reactant's metal, with solid C favoured; the co-reactant by itself, from the clean face, goes on depositing its own metal", "550 to 625 °C": "the cycles deposit an excess of the co-reactant's metal, off the film's composition, with solid C favoured; the co-reactant by itself, from the clean face, goes on depositing its own metal", "650 °C": "the cycles deposit an excess of the co-reactant's metal, off the film's composition, with solid C favoured; a dose converts or removes nearly all of the main solid within reach, so the amounts may depend on that assumed depth; the co-reactant by itself, from the clean face, goes on depositing its own metal"}, "°C": [100, 150, 200, 250, 300, 350, 400], "Ni in a cycle": [0.031, 0, 0, 0, 0, 0, 0], "Al in a cycle": [0.0097, 0.0091, 0, 0.046, 0.77, 8.7, 69], "Ni from the precursor alone, with no sink for its carbon": [0, 0.019, 0.018, -0.016, -0.013, 0.025, 0], "Ni from the precursor alone, if its residues can form solids, and its carbon graphite, with no barrier": [0, 0.019, 0.018, -0.016, -0.013, 0.025, 0], "atoms from Al(CH3)3 alone, in one dose after a long exposure of the clean face": [0, 0, 0, 0.041, 0.77, 8.7, 68], "still_changing_in_the_last_cycle": "125 to 150 and 225 °C", "earlier_cycles_that_did_grow_where_the_last_doesn't,_if_ten_or_more": {"125 °C": 70, "150 °C": 42}, "C left in broken ligands by its first dose": [0, 0.0073, 0.1, 0.39, 0.5, 0.5, 0.48], "at_300_°C_where_the_cycles_give_no_growth": {"left_on_each_nm2": {"Al*": 6.3, "CH*": 6.2, "Al(CH3)*": 5.8, "C*": 0.72}, "most_limiting_step": "The face is still slowly filling with C, of which the doses remove less than they bring."}}, "optB88-vdW": {"outcomes": {"50 to 325 °C": "no growth of Ni2Al3, with solid C favoured", "350 to 375 °C": "no growth of Ni2Al3, with solid C favoured; the co-reactant by itself, from the clean face, goes on depositing its own metal", "400 to 475 °C": "the cycles deposit an excess of the co-reactant's metal, with solid C favoured; the co-reactant by itself, from the clean face, goes on depositing its own metal", "500 to 575 °C": "the cycles deposit an excess of the co-reactant's metal, off the film's composition, with solid C favoured; the co-reactant by itself, from the clean face, goes on depositing its own metal", "600 to 650 °C": "the cycles deposit an excess of the co-reactant's metal, off the film's composition, with solid C favoured; a dose converts or removes nearly all of the main solid within reach, so the amounts may depend on that assumed depth; the co-reactant by itself, from the clean face, goes on depositing its own metal"}, "°C": [100, 150, 200, 250, 300, 350, 400], "Ni in a cycle": [0.01, 0, 0, 0.0067, 0, 0, 0], "Al in a cycle": [0, 0, 0.048, 0.01, 0.005, 0.33, 2.8], "Ni from the precursor alone, with no sink for its carbon": [0, 0, -0.0083, 0, 0, 0.0053, 0], "Ni from the precursor alone, if its residues can form solids, and its carbon graphite, with no barrier": [0, 0, -0.0083, 0, 0, 0.0054, 0], "atoms from Al(CH3)3 alone, in one dose after a long exposure of the clean face": [0, 0, 0, 0, 0.0093, 0.29, 2.8], "still_changing_in_the_last_cycle": "125, 200 to 225, 275 and 325 °C", "earlier_cycles_that_did_grow_where_the_last_doesn't,_if_ten_or_more": {"150 °C": 10, "225 °C": 24, "250 °C": 16}, "C left in broken ligands by its first dose": [0, 0.082, 0.051, 0.0098, 0.0093, 0.015, 0.16], "at_375_°C_where_the_cycles_give_no_growth": {"left_on_each_nm2": {"C*": 9.9, "Al*": 9.2, "Al(CH3)*": 6.4, "C2*": 0.072}, "most_limiting_step": "CH3* + C* → CH3C*, in the dose and purge of Al(CH3)3. Its barrier on the bare face is 1.80 eV. Made ten times faster both ways, it raises the growth a few cycles later from 0.00078 to 0.0031, the most of 24 tried that pile up no residue. Over the last 20 of 200 more cycles the mean growth is 0.023 with that haste, and 0.0011 without."}}, "RPBE": {"outcomes": {"50 to 75 °C": "no growth of Ni2Al3", "100 °C": "self-limited growth, off the film's composition", "125 °C": "self-limited growth, off the film's composition, with solid C favoured", "150 to 275 °C": "no growth of Ni2Al3, with solid C favoured", "300 °C": "no growth of Ni2Al3, with solid C favoured; the co-reactant by itself, from the clean face, goes on depositing its own metal", "325 to 450 °C": "the cycles deposit an excess of the co-reactant's metal, with solid C favoured; the co-reactant by itself, from the clean face, goes on depositing its own metal", "475 to 525 °C": "the cycles deposit an excess of the co-reactant's metal, off the film's composition, with solid C favoured; the co-reactant by itself, from the clean face, goes on depositing its own metal", "550 to 650 °C": "the cycles deposit an excess of the co-reactant's metal, off the film's composition, with solid C favoured; a dose converts or removes nearly all of the main solid within reach, so the amounts may depend on that assumed depth; the co-reactant by itself, from the clean face, goes on depositing its own metal"}, "°C": [100, 150, 200, 250, 300, 350, 400], "Ni in a cycle": [0.23, 0, 0, 0, 0, 0, 0.019], "Al in a cycle": [0, 0, 0.01, 0.0074, 0.31, 3.1, 18], "Ni from the precursor alone, with no sink for its carbon": [0, -0.013, 0, 0.008, 0, 0, 0], "Ni from the precursor alone, if its residues can form solids, and its carbon graphite, with no barrier": [0, -0.013, 0, 0.008, 0, 0, 0], "atoms from Al(CH3)3 alone, in one dose after a long exposure of the clean face": [0, 0, 0, 0.0091, 0.32, 3.3, 19], "still_changing_in_the_last_cycle": "225 to 250 °C", "earlier_cycles_that_did_grow_where_the_last_doesn't,_if_ten_or_more": {"150 °C": 28, "200 °C": 35, "225 °C": 11}, "C left in broken ligands by its first dose": [0, 0, 0, 0, 0, 0, 0], "at_75_°C_where_the_cycles_give_no_growth": {"left_on_each_nm2": {"Ni*": 12, "NiCl2*": 3.4, "Al(CH3)Cl2*": 0.98, "NiCl*": 0.21}, "most_limiting_step": "Al(CH3)3* + Cl* → Al(CH3)3Cl*, in the dose and purge of Al(CH3)3. Its barrier on the bare face is 0.67 eV. Made ten times faster both ways, it raises the growth a few cycles later from 0.031 to 0.26, the most of 6 tried that pile up no residue. Over the last 20 of 200 more cycles the mean growth is 0.49 with that haste, and 0.039 without."}}, "rev-vdW-DF2, if every adsorbate crowds every other": {"50 to 200 °C": "no growth of Ni2Al3", "225 to 325 °C": "no growth of Ni2Al3, with solid C favoured", "350 °C": "no growth of Ni2Al3", "375 to 475 °C": "no growth of Ni2Al3; the co-reactant by itself, from the clean face, goes on depositing its own metal", "500 °C": "growth, off the film's composition, with solid C favoured; a dose converts or removes nearly all of the main solid within reach, so the amounts may depend on that assumed depth; the co-reactant by itself, from the clean face, goes on depositing its own metal", "525 °C": "growth, with solid C favoured; a dose converts or removes nearly all of the main solid within reach, so the amounts may depend on that assumed depth; the co-reactant by itself, from the clean face, goes on depositing its own metal", "550 °C": "growth, off the film's composition; a dose converts or removes nearly all of the main solid within reach, so the amounts may depend on that assumed depth; the co-reactant by itself, from the clean face, goes on depositing its own metal", "575 to 600 °C": "the cycles deposit an excess of the co-reactant's metal, off the film's composition; a dose converts or removes nearly all of the main solid within reach, so the amounts may depend on that assumed depth; the co-reactant by itself, from the clean face, goes on depositing its own metal", "625 to 650 °C": "the cycles deposit an excess of the co-reactant's metal, off the film's composition, with solid C favoured; a dose converts or removes nearly all of the main solid within reach, so the amounts may depend on that assumed depth; the co-reactant by itself, from the clean face, goes on depositing its own metal"}, "rev-vdW-DF2, if a metal atom can join or leave the film with one halogen, as at a kink": {"50 to 225 °C": "no growth of Ni2Al3, with solid C favoured", "250 °C": "no growth of Ni2Al3, with solid C favoured; a dose converts or removes nearly all of the main solid within reach, so the amounts may depend on that assumed depth", "275 to 325 °C": "no growth of Ni2Al3, with solid C favoured", "350 °C": "no growth of Ni2Al3, with solid C favoured; the co-reactant by itself, from the clean face, goes on depositing its own metal", "375 to 425 °C": "the cycles deposit an excess of the co-reactant's metal, with solid C favoured; the co-reactant by itself, from the clean face, goes on depositing its own metal", "450 °C": "growth, off the film's composition, with solid C favoured; the co-reactant by itself, from the clean face, goes on depositing its own metal", "475 to 550 °C": "the cycles deposit an excess of the co-reactant's metal, off the film's composition, with solid C favoured; the co-reactant by itself, from the clean face, goes on depositing its own metal", "575 to 650 °C": "the cycles deposit an excess of the co-reactant's metal, off the film's composition, with solid C favoured; a dose converts or removes nearly all of the main solid within reach, so the amounts may depend on that assumed depth; the co-reactant by itself, from the clean face, goes on depositing its own metal"}}, "one_simulated_cycle": {"about": "Cycle 100 of rev-vdW-DF2's simulation at 400 °C, on each nm². Only the largest amounts are given.", "doses": [{"dose": "Ni(tmeda)Cl2", "gases_given_off_less_taken_up": {"Al(CH3)3(g)": 0.2, "CH3(g)": 0.1, "H2(g)": 0.023, "Al(CH3)2Cl(g)": 0.022, "Ni(tmeda)Cl2(g)": -0.02, "AlCl(g)": 0.018, "CH3N(CH3)CH2CH2NCH2(g)": 0.015}, "left_after_its_purge": {"Al*": 12, "C*": 9.8, "Al(CH3)*": 3.8}, "change_in_solids": {"Al(s)": 0.46}}, {"dose": "Al(CH3)3", "gases_given_off_less_taken_up": {"CH3(g)": 11, "Al(CH3)3(g)": -3.9, "H2(g)": 0.029, "C2H2(g)": 0.012}, "left_after_its_purge": {"Al*": 12, "C*": 9.8, "Al(CH3)*": 4.6, "C2*": 0.052}, "change_in_solids": {"Al(s)": 3.1}}]}, "simulated_window_up_to_400_°C": {"rev-vdW-DF2": "none", "r²SCAN+rVV10": "none", "optB88-vdW": "none", "RPBE": "none", "agreement": "No functional has one.", "rev-vdW-DF2, if every adsorbate crowds every other": "none", "rev-vdW-DF2, if a metal atom can join or leave the film with one halogen, as at a kink": "none", "self-limited growth, without the window's other conditions": {"rev-vdW-DF2": "none", "r²SCAN+rVV10": "none", "optB88-vdW": "none", "RPBE": "100 to 125 °C"}}}